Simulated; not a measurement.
{"formula": "CsRbGeF6", "space_group": "P312", "property": "relaxed structure and formation energy", "method": {"name": "r²SCAN", "program": "dft", "known_error": "On oxides and halides in our tests, it missed measured formation enthalpies by 0.07 eV per atom and volumes by 1% on average. Its competing phases and elements may have used any of our builds. Put on one zero, their energies agreed within 0.13 meV per atom in nine of ten, but about one magnetic run in fifty ended in another state."}, "notes": ["A learned potential took the relaxation's first steps, and DFT finished it. No distortion of lower symmetry was looked for, except any that an order of spins or orbitals brings, so the crystal may be unstable against one.", "The hull is built from a list of measured and predicted phases of these elements, in the same method. Most of those were relaxed by a learned potential and then loosely by DFT, which in a few left the potential's cell as it was.", "The formation energy is relative to bcc Cs, bcc Rb, diamond Ge and F₂ molecules.", "Our list of phases has no other structure of this formula, so none was compared.", "The gap of a halide in r²SCAN is typically 25 to 35% too narrow, by our tests."], "structure": {"cell": {"a": 6.41, "c": 5.535}, "sites": [["Cs", "1a", 0, 0, 0], ["Rb", "1d", "1/3", "2/3", 0.5], ["Ge", "1f", "2/3", "1/3", 0.5], ["F", "6l", 0.4342, 0.1033, 0.6874]], "relaxed_in": "r²SCAN", "before_relaxation": {"source": "a calculated one from the Alexandria database", "space_group": "P312", "cell": {"a": 6.495, "c": 5.506}, "sites": [["Cs", "1a", 0, 0, 0], ["Rb", "1d", "1/3", "2/3", 0.5], ["Ge", "1f", "2/3", "1/3", 0.5], ["F", "6l", 0.4332, 0.1016, 0.6911]]}}, "values": {"formation_energy_eV_per_atom": -2.941, "energy_above_hull_meV_per_atom": 69, "cohesive_energy_eV_per_atom": 4.12, "band_gap_eV": 6.75, "gap_is_direct": true, "least_direct_gap_eV": 6.75, "density_g_per_cm3": 3.41, "volume_Å3_per_atom": 21.88, "magnetic_order": "none", "dimensions_of_bonding": 3, "is_polar": false, "nearest_neighbours_Å": {"Ge–F": 1.81, "Rb–F": 2.74, "Cs–F": 3.06}, "neighbours": {"Cs": "6 F at 3.06 Å", "Rb": "6 F at 2.74 Å", "Ge": "6 F at 1.81 Å [GeF₆ octahedron]", "F": "1 Ge at 1.81 Å, 1 Rb at 2.74 Å and 1 Cs at 3.06 Å"}, "shortest_distances_of_other_pairs_Å": {"Rb–Ge": 3.7}, "lowest_mixture_of_other_formulas": [{"formula": "Cs2GeF6", "space_group": "Fm-3m", "share_of_atoms": 0.5, "formation_energy_eV_per_atom": -3.017, "structure_is_from": "the Materials Project"}, {"formula": "Rb2GeF6", "space_group": "P-3m1", "share_of_atoms": 0.5, "formation_energy_eV_per_atom": -3.003, "structure_is_from": "the Materials Project"}], "energy_above_that_mixture_meV_per_atom": 69}, "notes_on_the_results": {"notes": ["No moments survive from a start with parallel spins.", "The band gap is direct, at Γ."]}, "run_times": {"relaxation_and_ground_state": ["The learned potential PET-MAD, first guess at the structure, which DFT may not use (9 atoms): 10 s on 4 vCPUs (AMD EPYC).", "r²SCAN single point, 2 runs (9 atoms): 12 s (4×4×4 k-mesh, spin-polarised) and 16 s (252 k-points) on 4 vCPUs (Intel Xeon).", "r²SCAN relaxation (9 atoms, 4×4×4 k-mesh, 4 steps): 13 s on 4 vCPUs (Intel Xeon).", "r²SCAN single point with band energies, 2 runs (9 atoms, 4×4×4 k-mesh): 9 s (bands at 3 k-points) and 17 s (bands at 55 k-points) on 4 vCPUs (Intel Xeon).", "Together these used 5.1 vCPU-minutes."]}}